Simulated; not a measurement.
{"film": "amorphous In–Ga–Zn oxide (In:Ga:Zn = 3:1:1)", "defect": "two H in an oxygen vacancy", "series": "Pairs of H in oxygen vacancies in amorphous In–Ga–Zn oxide (In:Ga:Zn = 3:1:1), from site to site", "method": "Plane-wave PAW DFT in our DFT code, at the one k-point (¼, ¼, ¼) and at the film's own fixed lattice. r²SCAN found the structures, with the middle of a smooth cutoff at 330 eV in the searches and then at 540 eV. HSE06, DD-PBE0 and HISS are single points at those structures, at 510 eV. DD-PBE0 has 1/ε∞ = 0.26 of exact exchange, by the film's calculated ε∞, and HISS is a double range-separated hybrid. An even number of electrons was relaxed without spin, and then tested for a lower magnetic state in r²SCAN, but in the hybrids only at saddles with a narrow gap. \"HSE06, relaxed\" is no single point, but has each structure converged again in HSE06. At each charge DFT relaxed starting structures about the site, and for a full shell that stayed there a learned potential proposed more. The lowest form at the site was taken, which needn't be the lowest in the cell. Where hops were searched, it then settled, step by step, into any lower minimum that it reaches with its electrons kept, either over less than 0.2 eV or, if that minimum is no hop away, by a way no higher than its lowest hop. Values are for the settled form unless they say otherwise. At charge 0 only forms with both H on metals were searched, and others may lie lower. At +2, which was searched less widely, the pair is H₂, or one H on metal with a hydroxyl near it. A formation energy has the Fermi level at the conduction edge, counts O from ½O₂ and H from ½H₂ at rest, and has Kumagai and Oba's correction for a charge's images. A level (q/q′) is the Fermi level at which those charges tie. Levels are counted from the same method's conduction edge in the perfect cell, with its atoms at rest, so a negative one is in the gap and a positive one in the band. That edge is at Γ, from a 2×2×2 mesh. Electrons that spread over more than a quarter of the atoms are the band's, and give no value. Atoms' shares and charges, lengths and harmonic wavenumbers are r²SCAN's. A free energy adds the ideal gas and three modes for each atom that comes or goes, and no other change in the film's vibrations or edges. To see whether the glass itself had relaxed, each full shell's form was undone, with any missing O put back in the best of up to 25 holes. A form one hop away wasn't, and may include such a gain. It's the end of one of the lowest few hops, and others may end lower. In, Ga and Zn count as bonded to O within 2.65, 2.35 and 2.5 Å, and to H within 2.45, 2.2 and 2.25. A bond to O is broken or made if it passes that by 0.15 Å on both sides. Coordinates are in Å from the O, the vacant site, the H or the middle of two H.", "film's_making": "The film is modelled by 8 cubic, periodic and stoichiometric cells of 168 atoms, with no surface and no hydrogen of their own. A learned potential cooled each from a melt, at 10 K/ps from 1,900 to 700 K, at no pressure. r²SCAN relaxed the cells to zero pressure, though a cube keeps a shear stress of about 1 GPa, and aged them: it put a vacancy (neutral, and +2) or a proton at each O, or a hydride beside each metal atom, relaxed, undid that and relaxed again, and kept any form that was over 0.04 eV lower with no O–O or metal–metal bond. A wider search can still find lower ones. A sputtered or ALD film isn't made so, and its structure may differ.", "known_errors": "At 34 sites r²SCAN's search was repeated with twice the effort and another seed. Of their 60 forms, 49 kept their energy within 0.05 eV. Seven came out lower, by up to 0.4 eV (about 30% of r²SCAN's gap), and four higher, by up to 0.75. Forms in five compositions were relaxed again in cells eight times as large, in r²SCAN at the lower cutoff and with no new search. Some bare vacancies then gave their electrons to the band, and fell by 0.4 to 1.5 eV (30% of r²SCAN's gap or more), so the small cell can hold forms that a film wouldn't. They were all three neutral ones whose filled level lay within 0.3 eV of the conduction edge, three of 13 from there to 0.7, and seven of nine at +1 within 0.6, but none of 13 deeper forms. With electrons kept at the defect, 39 levels moved by 0.05 eV (root mean square; 4% of that gap), and 81 formation energies by 0.06, but 20 others, in which more than five atoms move over 0.5 Å, by 0.18 (15%). At the same structures, 16 r²SCAN levels differed in VASP by 0.04 eV, and 40 formation energies by 0.07 (root mean squares; 3 and 5% of the gap). From each method's conduction edge, 29 levels lay on average 0.57 eV higher in r²SCAN than in the RPA with G₀W₀'s edge, and 0.40 higher in HSE06 (19 and 14% of G₀W₀'s gap). DD-PBE0's and HISS's differed from the RPA's by 2 and 5% of it (root mean squares), though their gaps are 17% wider.", "lab_check": "We found no measured thermodynamic level or formation energy of this defect in an amorphous film, so those and their trends with composition are unchecked. HSE06's gap of amorphous InGaZnO₄ is 21% under measured ones, and DD-PBE0's and HISS's are 8 to 9% over.", "cell": {"atoms": "In42 Ga14 Zn14 O98", "side_Å": 13.01, "film's_density_g/cm³": 6.27}, "site": "cell 1, site 124 (In3), an O that was chosen at random, apart from its cell's others", "that_O_in_the_perfect_film": {"its_metals_(and_how_many_O_each_has)": "In at 2.06 Å (5 O), In at 2.06 Å (5 O), In at 2.17 Å (6 O)", "Bader_charge_e": -1.26, "electron's_potential_energy_over_the_mean_at_O_eV": 0.01, "atoms_within_3.5_Å_xyz": "O 0.00 0.00 0.00; In 1.43 -0.26 -1.46; In -1.78 0.21 -1.03; In 1.19 -0.59 1.71; O 2.75 -0.93 0.14; O 1.59 1.40 2.03; O -0.13 -2.88 -0.89; O -1.38 -1.15 -2.65; O -1.46 2.17 1.96; O 2.64 1.54 -1.18; O -2.88 -1.52 -0.37; Zn -1.65 -2.88 0.22"}, "cell's_gap_eV": {"r²SCAN": 1.2, "HSE06": 2.21, "DD-PBE0": 3.0, "HISS": 3.12, "HSE06, relaxed": 2.32}, "calculated_static_permittivity_in_the_correction": 13.9, "charges": [{"charge": "+2", "starting_structures": "31, of which 1 went to another place or bonding", "hydrogen_is": "one H on metal and a hydroxyl", "hydrogen": [{"nearest_O_Å": 2.918, "its_metals": "In at 1.82 Å (4 O), In at 1.99 Å (5 O)", "other_H_Å": 3.461, "Bader_charge_e": -0.42}, {"nearest_O_Å": 0.991, "next_O_Å": 1.68, "between_those_O_Å": 2.65, "nearest_O's_metals": "In at 2.13 Å (6 O), In at 2.35 Å (6 O), In at 2.63 Å (6 O)", "other_H_Å": 3.461, "Bader_charge_e": 0.6}], "from_the_chosen_site_Å": 1.56, "film's_change": {"furthest_move": "O by 1.25 Å", "move_over_0.5_Å": "3 O and 1 In", "bonds_broken": "1 In–O, 1 Ga–O and 2 Zn–O", "bonds_made": "2 In–O"}, "H's_wavenumbers_cm⁻¹": [3172, 1492, 1163, 931, 888, 562], "formation_energy_eV": {"r²SCAN": 1.51, "HSE06": 1.5, "DD-PBE0": 2.16, "HISS": 2.12, "HSE06, relaxed": 1.56}, "of_which_the_images'_correction_in_r²SCAN_eV": 0.27, "to_add_for_a_free_energy_eV": {"for its O, against 0.2 bar of O₂": {"100 °C": -0.38}, "for its H, against 0.05 bar of H₂": {"100 °C": 0.74}, "note": "Those two gases can't be in equilibrium together. In H₂, water sets a far lower potential for O, which wasn't calculated."}}, {"charge": "+1", "starting_structures": "2, of which 1 trapped their charge elsewhere in the film and 1 gave electrons to the conduction band", "no_form": "r²SCAN found none here, and the hybrids weren't tried."}, {"charge": "0", "starting_structures": "39", "hydrogen_is": "two H on metals", "hydrogen": [{"nearest_O_Å": 2.73, "its_metals": "Zn at 1.68 Å (3 O), In at 1.84 Å (5 O)", "other_H_Å": 2.307, "Bader_charge_e": -0.46}, {"nearest_O_Å": 2.938, "its_metals": "In at 1.85 Å (4 O), In at 1.87 Å (4 O)", "other_H_Å": 2.307, "Bader_charge_e": -0.41}], "from_the_chosen_site_Å": 0.34, "film's_change": {"furthest_move": "Zn by 0.87 Å", "move_over_0.5_Å": "1 Zn", "bonds_broken": "1 Zn–O"}, "atoms_within_3.5_Å_xyz": "H -0.08 -0.76 0.87; H 0.08 0.76 -0.87; In 1.55 -0.01 -1.66; In -1.68 0.52 -1.46; Zn -1.03 -2.04 0.32; In 1.54 -0.50 1.71; O 1.54 1.53 1.56; O -2.58 -1.21 -0.56; O -0.04 -2.67 -1.15; O 2.84 -0.79 -0.10; O -1.30 2.32 1.66; O -1.25 -0.95 -2.94", "H's_wavenumbers_cm⁻¹": [1700, 1513, 1010, 886, 658, 522], "formation_energy_eV": {"r²SCAN": 3.33, "HSE06": 3.13, "DD-PBE0": 3.13, "HISS": 3.24, "HSE06, relaxed": 3.13}, "a_lower_form_one_hop_away": {"hop": "from two H on metals to one H on metal and a hydroxyl", "barrier_in_r²SCAN_eV": 1.3, "formation_energy_eV": {"r²SCAN": 2.53, "HSE06": 2.23, "DD-PBE0": 2.23, "HISS": 2.41, "HSE06, relaxed": 2.24}}, "to_add_for_a_free_energy_eV": {"for its O, against 0.2 bar of O₂": {"100 °C": -0.38}, "for its H, against 0.05 bar of H₂": {"100 °C": 0.62, "250 °C": 0.86}, "note": "Those two gases can't be in equilibrium together. In H₂, water sets a far lower potential for O, which wasn't calculated."}}], "level_(+2/0)_from_the_conduction_edge_eV": {"r²SCAN": 0.91, "HSE06": 0.82, "DD-PBE0": 0.48, "HISS": 0.56, "HSE06, relaxed": 0.79}, "that_level_with_the_lower_forms_one_hop_away_eV": {"r²SCAN": 0.51, "HSE06": 0.37, "DD-PBE0": 0.03, "HISS": 0.14, "HSE06, relaxed": 0.34}, "stable_charge_at_the_conduction_edge,_before_any_hop": {"r²SCAN": "+2", "HSE06": "+2", "DD-PBE0": "+2", "HISS": "+2", "HSE06, relaxed": "+2"}, "those_methods_agree_on_it": true, "formation_energy_of_this_site's_vacancy_with_no_H,_before_any_settling_elsewhere,_by_charge_eV": {"+2": {"r²SCAN": 3.06, "HSE06": 3.08, "DD-PBE0": 3.76, "HISS": 3.88}, "0": {"r²SCAN": 2.82, "HSE06": 2.52, "DD-PBE0": 2.54, "HISS": 2.8, "HSE06, relaxed": 2.53}}, "energy_of_filling_it_from_H₂,_for_each_H,_with_electrons_at_the_conduction_edge_eV": {"from charge 0 to 0": {"r²SCAN": 0.25, "HSE06": 0.31, "DD-PBE0": 0.29, "HISS": 0.22, "HSE06, relaxed": 0.3}, "from charge +2 to 0": {"r²SCAN": 0.13, "HSE06": 0.03, "DD-PBE0": -0.32, "HISS": -0.32}}, "note_on_the_runs": "A run of rough relaxations has up to four, with the time of all and the steps of the longest.", "run_times": ["rough r²SCAN relaxations of a search, in our DFT code, 34 runs (168 to 169 atoms): 60 to 792 s each on 8 vCPUs (AMD EPYC).", "relaxations with a learned potential, and not DFT, 2 runs (169 atoms): 7 s each on one shared H100.", "r²SCAN relaxation and single point, in our DFT code, 2 runs (169 atoms): 272 to 303 s each on 8 vCPUs (AMD EPYC).", "single points in HSE06, DD-PBE0, HISS, with the search for lower states, in our DFT code, 3 runs (168 to 169 atoms): 39 to 55 s each on one H200.", "HSE06 relaxation and single point, in our DFT code, 3 runs (168 to 169 atoms): 21 to 24 s each on one H200.", "r²SCAN force constants by finite differences, in our DFT code, 3 runs (168 to 169 atoms): 298 to 684 s each on 8 vCPUs (AMD EPYC).", "the molecule O₂ in each method, in our DFT code (2 atoms): 46 s on one H200.", "the molecule H₂ in each method, in our DFT code (2 atoms): 46 s on one H200.", "r²SCAN relaxation and single point, in our DFT code (168 atoms): 18 s on one H200.", "single points in r²SCAN, HSE06, DD-PBE0, HISS, with the search for lower states, in our DFT code (168 atoms): 128 s on one H200.", "single points in HSE06, with the search for lower states, in our DFT code (168 atoms): 41 s on one H200."]}